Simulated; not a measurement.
{"material": "Co(0001) on Si₂N₂O(010) (sinoite structure)", "family": "metal films on covalent crystals", "design": {"metal": "Co(0001)", "substrate": "Si2N2O(010)"}, "interface": "Co(0001) on Si₂N₂O(010) (sinoite structure)", "metal_structure": "hcp", "model": "A clean film on a clean face, at 0 K. It is strained to a common cell with at least six of its atoms to a layer, and never to a smaller one or a multiple of that, even where the two lattices match, so it usually meets the face at many different sites. The work of adhesion is the work to part them, or twice the metal's surface energy if that is less. The contact angle follows from it by the Young–Dupré equation.", "method": "r²SCAN+rVV10 with PAW at 450 eV, in the DFT code. The learned potential PET-MAD searched for the face's reconstruction and the film's placing, and DFT relaxed the lowest that it found, with the ceramic's lower half held and the film's outer layers rigid. There is no dipole correction. Each material's crystal and surface energy, and an insulator's band edges, were calculated once beforehand, and aren't among this design's timed runs.", "check_against_measurements": {"summary": "This method failed its check. The work of adhesion was compared with published wetting, mostly read at second hand. Nearly all is of liquid drops, whose works were divided by 0.78, the median ratio of the liquids' measured tensions to the calculated surface energies. On 27 pairs, changes were 0.65 J/m² off, where 0.45 was allowed and predicting none gives 0.61, and the values were 0.7 J/m² too high on average, perhaps because the measured faces were oxidised. Changes of metal on one crystal were 0.44 off, against 0.70, and changes of crystal 0.92, against 0.36. The angle was not scored, and the height and the barrier are unchecked. Only six of the listed crystals were compared, and no film of Sb, Bi or a compound.", "properties": {}}, "warnings": ["The pair was screened for reactions by a potential with no spin, which can miss this metal's."], "work_of_adhesion_J_per_m2": 2.35, "work_to_part_J_per_m2": 2.35, "work_to_part_before_sides_relax_J_per_m2": 4.21, "work_to_part_by_PET_MAD_J_per_m2": 2.54, "given_back_as_sides_relax_J_per_m2": {"film": 0.21, "ceramic": 1.66}, "contact_angle_degrees": 94, "metal_surface_energy_J_per_m2": 2.55, "ceramic_surface_energy_mean_of_both_faces_J_per_m2": 2.42, "first_layer_above_highest_ceramic_atom_angstrom": 1.57, "first_layer_to_nearest_ceramic_atom": {"Co–N": {"least_angstrom": 2.04, "mean_angstrom": 2.4, "film_atoms": 8, "film_atoms_near_the_least": 6, "near_means_within_angstrom": 0.35}, "Co–Si": {"least_angstrom": 2.28, "mean_angstrom": 2.67, "film_atoms": 8, "film_atoms_near_the_least": 4, "near_means_within_angstrom": 0.35}, "Co–O": {"least_angstrom": 2.46, "mean_angstrom": 3.23, "film_atoms": 8, "film_atoms_near_the_least": 1, "near_means_within_angstrom": 0.35}}, "in_the_top_angstrom_of_a_cell_of_the_bare_face": "2 N, 2 O and 2 Si", "area_angstrom2": 43.0, "film_principal_strains": [0.0386, -0.0171], "angle_as_laid_between_film_shortest_in_plane_bond_and_face_shortest_repeat_degrees": 0.0, "k_mesh": [5, 3, 1], "electron_barrier_with_HSE06_edges_eV": 3.89, "ceramic_HSE06_gap_on_its_mesh_eV": 6.68, "barrier_range_over_the_middle_atoms_eV": 0.28, "barrier_definition": "The bulk's HSE06 conduction edge, lined up on the electrostatic potential at the slab's middle atoms, less the slab's r²SCAN+rVV10 Fermi level. The range is the span of those atoms' line-ups. That span is between single sites of a thin, relaxed slab, and isn't the mean's error. In 173 test designs the innermost atoms alone moved the mean by at most about 0.25 eV.", "bulk_HSE06_and_r2SCAN_edges_seconds_on_16_CPUs": 11, "crystals": ["Si₂N₂O is indexed in Cmc21, with a = 8.867 Å, b = 5.481 Å, c = 4.845 Å, as DFT relaxed it. It started from the Crystallography Open Database's entry 2000185, which PET-MAD relaxed first."], "structure_relaxed_by_PET_MAD": {"cell_angstrom": [[0.0, 4.845, 0.0], [-8.867, 0.0, 0.0], [0.0, 0.0, 25.384]], "elements": ["N", "N", "Si", "Si", "O", "O", "Si", "Si", "N", "N", "N", "N", "Si", "Si", "O", "O", "Si", "Si", "N", "N", "N", "N", "Si", "Si", "O", "O", "Si", "Si", "N", "N", "Co", "Co", "Co", "Co", "Co", "Co", "Co", "Co", "Co", "Co", "Co", "Co", "Co", "Co", "Co", "Co", "Co", "Co", "Co", "Co", "Co", "Co", "Co", "Co", "Co", "Co", "Co", "Co", "Co", "Co", "Co", "Co"], "positions_angstrom": [[-6.323, 4.122, 5.5], [-2.544, 4.122, 5.5], [-5.902, 2.63, 5.893], [-2.966, 2.63, 5.892], [-4.434, 2.021, 5.568], [-0.0, 4.723, 6.425], [-7.265, 4.827, 6.689], [-1.602, 4.827, 6.689], [-6.849, 1.662, 6.904], [-2.018, 1.662, 6.904], [-1.917, 4.1, 8.267], [-6.95, 4.1, 8.267], [-1.562, 2.424, 8.415], [-7.304, 2.424, 8.415], [0.0, 2.158, 8.77], [-4.431, 4.618, 9.178], [-2.845, -0.002, 9.503], [-6.013, -0.003, 9.498], [-2.462, 1.665, 9.672], [-6.418, 1.658, 9.683], [-6.377, 4.078, 11.015], [-2.474, 4.083, 11.014], [-6.019, 2.411, 11.187], [-2.866, 2.434, 11.166], [-4.441, 2.153, 11.374], [-0.019, 5.081, 11.308], [-7.499, -0.066, 12.124], [-1.434, 0.039, 12.163], [-6.749, 1.666, 12.592], [-2.142, 1.652, 12.546], [-7.387, 5.486, 14.152], [-7.444, 3.057, 13.828], [-5.13, 4.225, 14.116], [-2.999, 5.45, 14.02], [-5.265, 1.793, 13.981], [-2.938, 3.018, 14.042], [-9.612, 4.214, 14.134], [-9.686, 1.838, 14.005], [-8.106, 4.231, 15.955], [-8.223, 1.85, 15.961], [-5.985, 3.0, 15.936], [-3.697, 4.224, 15.921], [-5.903, 5.444, 15.997], [-3.777, 1.82, 15.936], [-10.398, 3.003, 15.999], [-10.374, 5.455, 15.979], [-7.406, 5.446, 17.881], [-7.406, 3.024, 17.881], [-5.19, 4.235, 17.881], [-2.973, 5.446, 17.881], [-5.19, 1.813, 17.881], [-2.973, 3.024, 17.881], [-9.623, 4.235, 17.881], [-9.623, 1.813, 17.881], [-8.145, 4.235, 19.884], [-8.145, 1.813, 19.884], [-5.928, 3.024, 19.884], [-3.712, 4.235, 19.884], [-5.928, 5.446, 19.884], [-3.712, 1.813, 19.884], [-10.362, 3.024, 19.884], [-10.362, 5.446, 19.884]]}, "structure_relaxed_by_DFT": {"cell_angstrom": [[0.0, 4.845, 0.0], [-8.867, 0.0, 0.0], [0.0, 0.0, 25.384]], "elements": ["N", "N", "Si", "Si", "O", "O", "Si", "Si", "N", "N", "N", "N", "Si", "Si", "O", "O", "Si", "Si", "N", "N", "N", "N", "Si", "Si", "O", "O", "Si", "Si", "N", "N", "Co", "Co", "Co", "Co", "Co", "Co", "Co", "Co", "Co", "Co", "Co", "Co", "Co", "Co", "Co", "Co", "Co", "Co", "Co", "Co", "Co", "Co", "Co", "Co", "Co", "Co", "Co", "Co", "Co", "Co", "Co", "Co"], "positions_angstrom": [[-6.323, 4.122, 5.5], [-2.544, 4.122, 5.5], [-5.902, 2.63, 5.893], [-2.966, 2.63, 5.892], [-4.434, 2.021, 5.568], [-0.0, 4.723, 6.425], [-7.265, 4.827, 6.689], [-1.602, 4.827, 6.689], [-6.849, 1.662, 6.904], [-2.018, 1.662, 6.904], [-1.917, 4.1, 8.267], [-6.95, 4.1, 8.267], [-1.562, 2.424, 8.415], [-7.304, 2.424, 8.415], [0.0, 2.158, 8.77], [-4.43, 4.587, 9.146], [-2.856, -0.009, 9.498], [-6.002, -0.007, 9.489], [-2.506, 1.671, 9.652], [-6.373, 1.667, 9.653], [-6.355, 4.086, 11.009], [-2.502, 4.081, 11.017], [-6.028, 2.415, 11.168], [-2.87, 2.423, 11.168], [-4.451, 2.136, 11.495], [-0.012, 5.013, 11.278], [-7.47, -0.01, 12.112], [-1.433, 0.046, 12.14], [-6.826, 1.659, 12.497], [-2.066, 1.652, 12.478], [-7.289, 5.562, 14.264], [-7.365, 3.117, 13.892], [-5.035, 4.255, 14.19], [-2.895, 5.49, 14.101], [-5.161, 1.84, 13.836], [-2.856, 3.061, 14.093], [-9.443, 4.261, 14.166], [-9.621, 1.897, 14.015], [-8.087, 4.303, 16.115], [-8.176, 1.919, 16.054], [-5.937, 3.051, 15.977], [-3.681, 4.283, 16.086], [-5.861, 5.507, 16.067], [-3.726, 1.868, 15.98], [-10.371, 3.083, 16.042], [-10.341, 5.509, 16.033], [-7.311, 5.504, 18.079], [-7.311, 3.081, 18.079], [-5.094, 4.292, 18.079], [-2.878, 5.504, 18.079], [-5.094, 1.87, 18.079], [-2.878, 3.081, 18.079], [-9.528, 4.292, 18.079], [-9.528, 1.87, 18.079], [-8.05, 4.292, 20.082], [-8.05, 1.87, 20.082], [-5.833, 3.081, 20.082], [-3.616, 4.292, 20.082], [-5.833, 5.504, 20.082], [-3.616, 1.87, 20.082], [-10.266, 3.081, 20.082], [-10.266, 5.504, 20.082]]}, "run_times": ["search of a film's placings with PET-MAD (62 atoms): 120 s on 16 vCPUs (AMD EPYC).", "r²SCAN+rVV10 relaxation of a slab, 5 runs (30 to 62 atoms): 55 to 703 s each on 16 vCPUs (AMD EPYC, Intel Xeon).", "r²SCAN+rVV10 levels of a slab (62 atoms): 87 s on 16 vCPUs (Intel Xeon)."]}